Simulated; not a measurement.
{"fragment": "HF", "formula": "HF", "face": "tetragonal WSi₂(112)", "about": "Part of a network of reactions for the thermal atomic layer deposition of WSi2 on itself. The slab was cut from the crystal at rev-vdW-DF2's lattice (a = 3.226, c = 7.858 Å), and is 8.4 Å thick, with its lowest 57% of atoms held and Si outermost. In rev-vdW-DF2 it had the lowest surface energy of 19 endings of 9 low-index faces that aren't polar, each in its smallest cell, at chemical potentials midway between those of the film's equilibria with its two neighbouring solids. In rev-vdW-DF2's tests of this slab with Cl, CO and an adatom, a finer k-mesh than the energies' moved an energy of adsorption by up to 0.005 eV (0.3%), a wider cell (where the site was the same) by 0.04 eV (2.4%), and more held layers by 0.09 eV (5.5%), where the percentages are of those energies' mean size. Its outer atoms shift off their symmetric places, in patterns that lie within 0.02 eV a cell of one another. The film is taken to be this form of the crystal, though it may grow in another, or be amorphous.", "method": "Plane-wave PAW DFT. rev-vdW-DF2 made the structures and vibrations, from starts that learned potentials proposed, and r²SCAN+rVV10, optB88-vdW and RPBE are single points on those structures. optB88-vdW is close kin to rev-vdW-DF2, so their agreement shows little, and RPBE has no dispersion, so it binds large fragments too weakly. A star marks what is adsorbed. Each fragment is alone in its cell on a clean face, where a film that grows is crowded and rough. Energies are electronic, with no zero-point energy unless they say so. The slab is W24Si60, with its lowest 48 atoms held, in a cell of 1.24 nm² by 27.5 Å, with a dipole correction. Its k-mesh is 2×2 shifted for structures and 3×3 for energies, which are extrapolated from a Gaussian smearing of 0.2 eV. Each energy had a search for lower electronic states. rev-vdW-DF2's also tested for a magnet, and the other methods have spin only where it found one. Free molecules and solids were relaxed in rev-vdW-DF2 too, in cells and meshes of their own, and each method has one cutoff for them and the slab. Atoms count as bonded within 1.22 times the sum of their covalent radii plus 0.1 Å, and hollows of different stacking aren't told apart. Wavenumbers are with the slab held still, so by the reduced mass the stretch of a bond to one of its atoms is too low, by up to about half where that atom is much the lighter.", "search": "The learned potential PET-MAD relaxed 32 starts, which were made by docking it at random sites. It then tried 16 changes to the lowest. Another learned potential relaxed 48 more starts. DFT relaxed 5 of the proposed structures.", "known_errors": ["Against 9 binding energies of H, O and small molecules on Ru, Rh and Ir, derived from measurements, the mean absolute error was 0.33 eV (29% of the mean size) in rev-vdW-DF2, 0.49 (43%) in r²SCAN+rVV10, 0.33 (29%) in optB88-vdW and 0.29 (25%) in RPBE. In rev-vdW-DF2, all of them were too strong. RPBE's error is mostly that of NH₃ and two alkanes, which it binds too weakly or not at all. In rev-vdW-DF2, 7 differences between them of over 0.2 eV (0.61 on average) were 25% off, and 100% had the right sign. So rev-vdW-DF2 missed our pass mark (0.2 eV and 25%, with differences under 50% off and 85% right in sign). Trends between faces are barely tested. No measured case had a halogen, a precursor or a large ligand, or was on Mo or a compound.", "A random 75 early fragments were searched again, about three times as hard and from another seed. In rev-vdW-DF2 that found a state over 0.1 eV lower (3% of a mean formation energy) in 6 of them, by at most 0.8 eV. The larger ones among them had had about 50 to 65 starts on PET-MAD, where later ones have 112."], "adsorption_energy_eV": {"reaction": "HF(g) → HF*", "rev-vdW-DF2": -0.26, "r²SCAN+rVV10": -0.3, "optB88-vdW": -0.27, "RPBE": -0.08, "range": "0.22 eV, 97% of their mean size (0.04 eV without RPBE)", "signs": "agree"}, "desorption": {"about": "Whole, by detailed balance with an ideal gas, assuming that every collision sticks with no barrier, on 15 sites a nm². It may react sooner. The adsorbate's atoms vibrate harmonically on a rigid slab, with imaginary modes and those under 50 cm⁻¹ raised to that, which understates the entropy of what is loosely bound.", "°C": [200, 300, 400], "rev-vdW-DF2_zero_point_change_on_adsorbing_eV": 0.03, "free_energy_of_adsorption_at_10_Pa_eV": {"rev-vdW-DF2": [0.68, 0.87, 1.05], "r²SCAN+rVV10": [0.63, 0.82, 1.0], "optB88-vdW": [0.66, 0.85, 1.03], "RPBE": [0.85, 1.04, 1.23]}, "log10_rate_constant_per_s": {"rev-vdW-DF2": [11.5, 11.8, 12.1], "r²SCAN+rVV10": [11.0, 11.4, 11.7], "optB88-vdW": [11.3, 11.7, 11.9], "RPBE": [13.4, 13.4, 13.4], "range": [2.4, 2.0, 1.7], "range_without_RPBE": [0.5, 0.4, 0.4]}}, "in_rev-vdW-DF2": {"bonded": "no bond to the slab", "bonds_to_the_slab_Å": "none, and the nearest contact is 2.58 Å", "own_bonds_Å": {"F1–H2": 0.95}, "bader_charge_e": -0.09, "bader_charges_e": {"F1": -0.73, "H2": 0.65}, "work_function_eV": {"clean": 4.63, "with_it": 4.98}, "largest_move_of_a_slab_atom_Å": 0.08, "wavenumbers_cm-1": "29 52 93 329 404 3540", "poses_and_their_eV_above_it_on_the_structures_mesh": [["no bond to the slab", 0.0], ["no bond to the slab", 0.02]], "structure_Å": "F1 0.00 0.00 2.32; H2 0.24 -0.60 1.62"}, "run_times": ["a search for a fragment's poses with the learned potential PET-MAD (86 atoms): 219 s on 16 vCPUs (AMD EPYC).", "relaxations with a learned potential, and not DFT (86 atoms): 7 s on one shared H100.", "rev-vdW-DF2 relaxation of a slab, 6 runs (84 to 86 atoms): 26 to 308 s each on 16 vCPUs (AMD EPYC).", "rev-vdW-DF2 single point on a slab, with a search for lower electronic states, 3 runs (84 to 86 atoms): 15 to 399 s each on 16 vCPUs (AMD EPYC).", "r²SCAN+rVV10 single point on a slab, with a search for lower electronic states, 2 runs (84 to 86 atoms): 90 to 136 s each on 16 vCPUs (AMD EPYC).", "optB88-vdW single point on a slab, with a search for lower electronic states, 2 runs (84 to 86 atoms): 30 to 56 s each on 16 vCPUs (AMD EPYC).", "RPBE single point on a slab, with a search for lower electronic states, 2 runs (84 to 86 atoms): 39 to 44 s each on 16 vCPUs (AMD EPYC, Intel Xeon).", "rev-vdW-DF2 force constants of an adsorbate by finite differences in the DFT code (86 atoms): 196 s on 16 vCPUs (AMD EPYC)."]}